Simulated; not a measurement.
{"formula": "Bi3O4Cl", "space_group": "C2/c", "property": "Bader charges", "method": {"name": "r²SCAN, with Bader's analysis of the density", "program": "our DFT code", "known_error": "In our tests on over 100 crystals, our DFT code's and VASP's mean charges of an element differed by 0.01 e in the median, and by about 0.3 e at most, in perchlorates, where our DFT code's match a calculation with all the electrons."}, "notes": ["Sites are numbered by element in the order of the structure's list, and are given only where an element's atoms differ by 0.05 e or more.", "A Bader charge is not an oxidation state: in a salt it's usually smaller, and in an alloy it also counts how the atoms share the space.", "Our own script averages the atoms' charges, and gives any maximum of the density on a bond between two like atoms of a non-metal or metalloid to those atoms.", "The values leave out spin–orbit coupling.", "The remaining notes are on the crystal's structure and ground state.", "With spin–orbit coupling a gap in r²SCAN is usually too narrow, so it needn't be nearer the real one than the gap without."], "structure": {"cell": {"a": 19.452, "b": 5.692, "c": 5.73, "beta": 105.69}, "sites": [["Bi", "4e", 0, 0.704, 0.25], ["Bi", "8f", 0.1455, 0.2051, 0.4365], ["O", "8f", 0.0648, 0.4312, 0.4829], ["O", "8f", 0.0927, 0.039, 0.1082], ["Cl", "4c", 0.25, 0.25, 0]], "relaxed_in": "r²SCAN", "starting_structure": "a measured one from the Crystallography Open Database"}, "values": {"mean_charges_e": {"Bi": 1.91, "O": -1.24, "Cl": -0.79}, "charges_of_unlike_sites_e": {"Bi1": 2.03, "Bi2": 1.85}, "mean_basin_volumes_Å3": {"Bi": 20.9, "O": 14.8, "Cl": 31.0}}, "ground_state": {"method": "r²SCAN", "program": "our DFT code", "energy_above_hull_meV_per_atom": 2, "magnetic_order": "none"}, "notes_on_the_results": {"notes": ["The remaining notes are on the crystal's structure and ground state.", "Without spin–orbit coupling, a wide gap in r²SCAN of an oxide of Bi is typically within about 10% of the measured edge of absorption."]}, "run_times": {"this_property": ["Our DFT code, r²SCAN single point with Bader charges (16 atoms, 128 k-points): 12 s on 16 vCPUs (AMD EPYC)."]}}